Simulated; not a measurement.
{"formula": "Sc2V4O9", "space_group": "P2/c", "property": "surface energy and band edges", "of": {"face": "(0 1 0)", "termination": "3 O, with 4 O at 0.14 Å beneath it as cut"}, "method": {"name": "r²SCAN+U (U = 1 eV on V) on a slab, with HSE06 for the band edges that are marked so", "program": "dft", "known_error": "Magnets with a gap are untested, and on ten faces of other crystals ionisation energies were on average 0.8 eV too low in r²SCAN and 0.4 eV off in HSE06, and up to 1.7 and 1.1 too low. No slab in those tests had a U."}, "notes": ["The slab was started in the crystal's magnetic order, and no other was tried at the face.", "The band edges are the crystal's own, and leave out the face's states in the gap.", "The moments are sizes, for each element's outermost atoms, however deep those lie. Each is within a sphere whose radius is about 0.4 of its atom's shortest bond, so a change in that bond at the face changes the value by that alone.", "The cut breaks 12.9 V–O (1.95 to 2.12 Å) and 6.4 Sc–O (2.09 to 2.22 Å) bonds per nm², for the two new faces together.", "The slab is bare and stoichiometric. A learned potential (PET-OMat) chose its cut and starting positions, from which r²SCAN+U relaxed it, with its middle held. A reconstruction may have been missed.", "The remaining notes are on the crystal's structure and ground state.", "In our tests on oxides, the gap in r²SCAN with a U missed measured ones by 0.5 eV on average, and was about as often too wide as too narrow.", "r²SCAN+U can choose the wrong magnetic order, or give one to a crystal that really has none.", "With a U, an order of the d orbitals can distort a crystal far more than it really does."], "caution": "Some of these results are doubtful; see the notes after them.", "structure": {"cell": {"a": 8.897, "b": 5.155, "c": 16.529, "beta": 122.29}, "sites": [["Sc", "4g", 0.1063, 0.2486, 0.3553], ["Sc", "4g", 0.3924, 0.2433, 0.6449], ["V", "4g", 0.0667, 0.2545, 0.9857], ["V", "4g", 0.2337, 0.2461, 0.8147], ["V", "4g", 0.2696, 0.2568, 0.1856], ["V", "4g", 0.4326, 0.2577, 0.0156], ["O", "2e", 0, 0.9419, 0.25], ["O", "2f", 0.5, 0.435, 0.25], ["O", "4g", 0.022, 0.1009, 0.0824], ["O", "4g", 0.154, 0.407, 0.2496], ["O", "4g", 0.1589, 0.4402, 0.5832], ["O", "4g", 0.1862, 0.3856, 0.9193], ["O", "4g", 0.3137, 0.1106, 0.0835], ["O", "4g", 0.3431, 0.0496, 0.4197], ["O", "4g", 0.3452, 0.0936, 0.7521], ["O", "4g", 0.4835, 0.4138, 0.9164]], "relaxed_in": "r²SCAN+U (U = 1 eV on V)", "starting_structure": "a calculated one from the Alexandria database", "slab": {"atoms": 240, "thickness_A": 20.6, "surface_cell": {"a": 8.9, "b": 13.97, "gamma": 90.3}}}, "values": {"surface_energy_J_per_m2": 1.54, "ionisation_energy_eV": 5.25, "electron_affinity_eV": 4.21, "ionisation_energy_hse06_eV": 6.14, "electron_affinity_hse06_eV": 3.77, "gap_at_face_eV": 0.42, "filled_surface_states_above_valence_top_eV": 0.61, "tensile_surface_stress_averaged_over_directions_N_per_m": 0.9, "outer_atoms_move_out_from_slab_middle_A": {"O": {"least": -0.14, "greatest": 0.0}}, "moment_within_spheres_of_topmost_atoms_μB": {"V": 1.45}, "their_moment_within_spheres_in_the_crystal_μB": {"V": 1.5}}, "ground_state": {"method": "r²SCAN+U", "program": "dft", "energy_above_hull_meV_per_atom": 36, "magnetic_order": "antiferromagnetic"}, "notes_on_the_results": {"notes": ["In HSE06 the crystal and the slab may have their open shells in different states, so its band edges are less sure.", "In the slab's middle, the orbitals that have a U started from the crystal's own filling. Near its faces they went on from a thinner slab's, which had started from that too. The free atoms were slightly shaken. Some or all of the outer V ions ended in another filling than the crystal's. The outer ions' other fillings weren't searched, and one may lie lower.", "Another cut of this face, which the learned potential puts about as low or lower, wasn't calculated to the end or failed a check.", "The remaining notes are on the crystal's structure and ground state.", "The crystal's relaxation began in space group P-3c1 with 30 atoms in the primitive cell, and didn't keep that symmetry.", "Against the structure on which the magnetic orders were first compared, the lowest one's relaxation shifts atoms by up to 0.07 Å."]}, "run_times": {"this_property": ["The learned potential PET-OMat, first guess at the structure, which DFT may not use (120 atoms): 32 s on 4 vCPUs (AMD EPYC).", "The learned potential PET-OMat, screening and relaxations of candidate slabs, 4 runs: from 13 s (at most 96 atoms) to 4.4 min (at most 200 atoms, 2 faces) on 16 vCPUs, summing to 7.8 min.", "r²SCAN+U single point, with its SCF unconverged, 2 runs (240 atoms, 6 k-points, spin-polarised, cell with vacuum): 4.6 to 15 h each on 32 vCPUs (Intel Xeon).", "r²SCAN+U single point, out of memory (240 atoms, 6 k-points, spin-polarised, cell with vacuum): 39 s on 32 vCPUs (Intel Xeon).", "r²SCAN+U relaxation in a fixed cell, 6 runs (120 atoms, spin-polarised): from 7.5 min (18 k-points, 6 steps) to 38 min (4 k-points, cell with vacuum, 21 steps) on 16 vCPUs, summing to 1.9 h.", "r²SCAN+U relaxation in a fixed cell, 3 runs (spin-polarised, 6 steps): from 18 min (120 atoms, 48 k-points) to 51 min (240 atoms, 9 k-points, cell with vacuum) on 32 vCPUs (Intel Xeon), summing to 99 min.", "r²SCAN+U single point, 9 runs (120 atoms, spin-polarised): from 75 s (12 k-points) to 8.7 min (12 k-points, cell with vacuum) on 16 vCPUs, summing to 40 min.", "r²SCAN+U single point, 2 runs (240 atoms, 12 k-points, spin-polarised, cell with vacuum): 15 to 22 min each on 32 vCPUs (Intel Xeon).", "r²SCAN+U single point with band energies, 2 runs (240 atoms, 12 k-points, bands at 17 k-points, spin-polarised, cell with vacuum): 34 min each on 32 vCPUs (Intel Xeon).", "r²SCAN+U single point with band energies, 2 runs (120 atoms, bands at 1 k-point, spin-polarised): 1.9 min (4 k-points) and 2.0 min (8 k-points) on 16 vCPUs (Intel Xeon).", "HSE06 single point with band energies (120 atoms, 4 k-points, bands at 1 k-point, spin-polarised): 5.1 min on 32 vCPUs (Intel Xeon).", "HSE06 single point, with its SCF unconverged, 2 runs (120 atoms, 4 k-points, spin-polarised, cell with vacuum): 46 to 59 min each on 32 vCPUs (Intel Xeon).", "HSE06 single point, 2 runs (120 atoms, 4 k-points, spin-polarised, cell with vacuum): 6.6 to 10 h each on 32 vCPUs (Intel Xeon).", "Together these used 1393 vCPU-hours.", "These runs were for 4 cuts of its faces together."]}}